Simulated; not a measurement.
{"formula": "Sr2Pb2EuCu3O8", "space_group": "P4/mmm", "property": "surface energy and work function", "of": {"face": "(1 0 0)", "terminations": ["Pb2Cu2O4, with Sr2EuCuO4 at 1.91 Å beneath it as cut", "Sr2EuCuO4, with Pb2Cu2O4 at 1.91 Å beneath it as cut"]}, "method": {"name": "r²SCAN on a slab", "program": "dft", "known_error": "In our r²SCAN tests on four faces of Fe and Ni, work functions were 0.25 to 1.0 eV too low, and Fe's mean surface energy matched measurement; other magnets' are untested."}, "notes": ["The slab was started in the crystal's magnetic order, and no other was tried at the face.", "Its f electrons can settle in other orbitals than the crystal's, which isn't checked directly. In our tests that moved a metal's surface energy by about 0.1 J/m², and made an oxide's far too high.", "The surface stress is rough: in our test on one face of a metal, it went from 0.8 to 1.9 N/m with the mesh and the thickness.", "The moments are sizes, for each element's outermost atoms, however deep those lie. Each is within a sphere whose radius is about 0.4 of its atom's shortest bond, so a change in that bond at the face changes the value by that alone.", "The cut breaks 9.9 Sr–O (2.74 to 2.76 Å), 3.3 Cu–O (1.92 Å) and 3.3 Eu–O (2.44 Å) bonds per nm², besides 6.6 Pb–O (2.70 Å) contacts, for the two new faces together.", "The slab's two sides differ, so its energy and stress are their means, and any pair of numbers is in the order of the terminations.", "The slab is bare and stoichiometric. A learned potential (PET-OMat) chose its cut and starting positions, from which r²SCAN relaxed it, with its middle held. A reconstruction may have been missed, and no other thickness was tried.", "The values leave out spin–orbit coupling.", "The remaining notes are on the crystal's structure and ground state.", "r²SCAN puts Eu's filled 4f levels too high, which narrows the gap of a compound of divalent Eu or closes it, and its volume can be 5% too small. It also binds trivalent Eu too weakly, by about 0.6 eV for each Eu atom beyond its usual error, in our test against measurement. r²SCAN binds monovalent Cu in oxides too weakly against divalent Cu and the metal, by about 0.1 eV for each Cu atom in our test against measurement. So it makes Cu₂O unstable against CuO and Cu, though the real one is stable.", "Beside the open 4f shell of trivalent Ce, Eu or Yb, the gap in r²SCAN usually opens at the 4f levels, and was 4 to 8 times too narrow in our tests on five oxides.", "r²SCAN can choose the wrong magnetic order, or give one to a crystal that really has none."], "caution": "The crystal's structure or ground state is in some doubt; see the notes after the results.", "values": {"mean_surface_energy_J_per_m2": 0.87, "work_function_eV": [4.35, 3.43], "mean_tensile_surface_stress_averaged_over_directions_N_per_m": 1.5, "outer_atoms_move_out_from_slab_middle_A": [{"Pb": 0.07, "Cu": 0.05, "O": {"least": -0.4, "greatest": 0.01}}, {"Sr": -0.27, "Eu": -0.01, "Cu": -0.06, "O": {"least": -0.21, "greatest": 0.14}}], "moment_within_spheres_of_topmost_atoms_μB": [{"Cu": 0.53, "Eu": 6.02}, {"Cu": 0.0, "Eu": 6.23}], "their_moment_within_spheres_in_the_crystal_μB": [{"Cu": 0.49, "Eu": 6.05}, {"Cu": 0.0, "Eu": 6.05}]}, "structure": {"cell": {"a": 3.817, "c": 15.843}, "sites": [["Sr", "2g", 0, 0, 0.2215], ["Pb", "2h", 0.5, 0.5, 0.3875], ["Eu", "1a", 0, 0, 0], ["Cu", "1b", 0, 0, 0.5], ["Cu", "2h", 0.5, 0.5, 0.1065], ["O", "2g", 0, 0, 0.3838], ["O", "2h", 0.5, 0.5, 0.2516], ["O", "4i", 0, 0.5, 0.0957]], "relaxed_in": "r²SCAN", "starting_structure": "a calculated one from the Materials Project", "slab": {"atoms": 96, "thickness_A": 11.4, "surface_cell": {"a": 7.63, "b": 15.84, "gamma": 90.0}}}, "ground_state": {"method": "r²SCAN", "program": "dft", "energy_above_hull_meV_per_atom": 7, "magnetic_order": "antiferromagnetic"}, "notes_on_the_results": {"notes": ["The remaining notes are on the crystal's structure and ground state.", "Its Eu has a moment of about 6 μB, which marks it as trivalent, or nearly so. The real trivalent ion has no moment in its ground state, since its orbital moment, which is left out here, cancels its spin. r²SCAN also puts its one empty majority-spin 4f level at or just above the Fermi level, which closes any real gap or makes it far too narrow.", "The ground state's band edges weren't searched for again with spin–orbit coupling, so its gap with that may be too wide."]}, "run_times": {"this_property": ["The learned potential PET-OMat, first guess at the structure, which DFT may not use (32 atoms): 13 s on 4 vCPUs (AMD EPYC).", "The learned potential PET-OMat, screening and relaxations of candidate slabs, 5 runs: from 84 s (at most 96 atoms, 1 face) to 8.9 min (at most 96 atoms, 6 faces) on 16 vCPUs (AMD EPYC), summing to 24 min.", "r²SCAN relaxation in a fixed cell, 4 runs (spin-polarised, cell with vacuum): from 4.9 min (64 atoms, 28 k-points, 5 steps) to 13 min (96 atoms, 15 k-points, 6 steps) on 16 vCPUs (AMD EPYC), summing to 37 min.", "r²SCAN single point, 7 runs (spin-polarised): from 7.0 min (64 atoms, 66 k-points, cell with vacuum) to 18 min (96 atoms, 32 k-points, cell with vacuum) on 16 vCPUs (AMD EPYC), summing to 79 min.", "r²SCAN single point with band energies (64 atoms, 66 k-points, bands at 18 k-points, spin-polarised, cell with vacuum): 8.5 min on 16 vCPUs (AMD EPYC).", "Together these used 40 vCPU-hours.", "These runs were for 4 cuts of its faces together."]}}